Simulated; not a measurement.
{"formula": "Y2FeGa8", "space_group": "P4/mmm", "property": "surface energy and work function", "of": {"face": "(1 0 1)", "termination": "half a plane of Ga, with Ga at 0.46 Å and Y at 0.76 Å beneath it as cut"}, "method": {"name": "r²SCAN on a slab", "program": "dft", "known_error": "In our r²SCAN tests on four faces of Fe and Ni, work functions were 0.25 to 1.0 eV too low, and Fe's mean surface energy matched measurement; other magnets' are untested."}, "notes": ["The slab was started in the crystal's magnetic order, and no other was tried at the face.", "The surface stress is rough: in our test on one face of a metal, it went from 0.8 to 1.9 N/m with the mesh and the thickness.", "The moments are sizes, for each element's outermost atoms, however deep those lie. Each is within a sphere whose radius is about 0.4 of its atom's shortest bond, so a change in that bond at the face changes the value by that alone.", "The cut leaves half of one plane on each side, and a face that ends in a whole plane can have very different values.", "The cut breaks 21.9 Ga–Ga (2.60 to 3.02 Å), 19.9 Y–Ga (2.99 to 3.01 Å) and 4.0 Fe–Ga (2.48 Å) bonds per nm², for the two new faces together.", "The slab is bare and stoichiometric. A learned potential (PET-OMat) chose its cut and starting positions, from which r²SCAN relaxed it, with its middle held. A reconstruction may have been missed, and no other thickness was tried.", "The remaining notes are on the crystal's structure and ground state.", "r²SCAN puts the magnetic metals Cr, Fe and Co too low in energy beside many of their compounds, so one that has been made can seem unstable, most of all where that element is among its competing phases.", "r²SCAN can give a metal moments that are too large, or that the real one lacks, and can choose the wrong order."], "values": {"surface_energy_J_per_m2": 1.18, "work_function_eV": 3.79, "tensile_surface_stress_averaged_over_directions_N_per_m": 1.4, "outer_atoms_move_out_from_slab_middle_A": {"Ga": -0.17}, "moment_within_spheres_of_topmost_atoms_μB": {"Fe": 2.35}, "their_moment_within_spheres_in_the_crystal_μB": {"Fe": 2.05}}, "structure": {"cell": {"a": 4.222, "c": 11.124}, "sites": [["Y", "2g", 0, 0, 0.3074], ["Fe", "1a", 0, 0, 0], ["Ga", "2e", 0, 0.5, 0.5], ["Ga", "2h", 0.5, 0.5, 0.3058], ["Ga", "4i", 0, 0.5, 0.1168]], "relaxed_in": "r²SCAN", "starting_structure": "a calculated one from the Alexandria database", "slab": {"atoms": 66, "thickness_A": 11.8, "surface_cell": {"a": 8.44, "b": 11.9, "gamma": 90.0}}}, "ground_state": {"method": "r²SCAN", "program": "dft", "energy_above_hull_meV_per_atom": 30, "magnetic_order": "antiferromagnetic"}, "notes_on_the_results": {"notes": ["Relaxing forms new Ga–Ga bonds of 2.63 Å in place of severed ones.", "Another cut of this face gives 1.25 J/m², as the mean of its two sides."]}, "run_times": {"this_property": ["The learned potential PET-OMat, first guess at the structure, which DFT may not use (22 atoms): 11 s on 4 vCPUs (AMD EPYC).", "The learned potential PET-OMat, screening and relaxations of candidate slabs, 3 runs (at most 96 atoms): from 63 s (1 face) to 3.8 min (9 faces) on 16 vCPUs, summing to 6.0 min.", "r²SCAN relaxation in a fixed cell, 4 runs (spin-polarised, cell with vacuum): from 50 s (22 atoms, 49 k-points, 5 steps) to 37 min (66 atoms, 20 k-points, 16 steps) on 16 vCPUs (Intel Xeon), summing to 64 min.", "r²SCAN single point, 7 runs (spin-polarised): from 55 s (22 atoms, 100 k-points, cell with vacuum) to 11 min (66 atoms, 35 k-points, cell with vacuum) on 16 vCPUs, summing to 30 min.", "Together these used 27 vCPU-hours.", "These runs were for 4 cuts of its faces together."]}}